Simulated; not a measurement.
{"formula": "Ca2Pt2Ga", "space_group": "C2/c", "property": "phonon-limited electrical resistivity", "method": {"name": "Harmonic phonons and their coupling to the electrons by linear response in r²SCAN, without spin–orbit coupling, and then the Boltzmann equation, whose result our own script scales to the converged plasma energy", "program": "dft", "known_error": "In our tests it gave 0.35 to 1.6 times the measured resistivities of 37 compounds, and typically 0.85 times."}, "notes": ["The mesh of phonons stands for a supercell 11 Å wide. The electrons' smearing of 0.4 eV, with which the phonons were calculated, can hide a weak charge-density wave. For the sums over the Fermi surface, the phonons and their coupling were interpolated onto a much denser mesh.", "The resistivity that is given without an axis is the inverse of the conductivity's mean over directions, the mean free path is a mean too, and the plasma energy a root mean square.", "The wire is a square one along the best of three directions at right angles, whose walls scatter every electron diffusely. Wires in other directions may differ: in our two tests on cubic metals, they gave up to 7% more in NiAl, and about twice as much in ReO₃.", "Spin–orbit coupling is left out, which may matter with Pt.", "In our tests on 20 superconductors, λ in r²SCAN was typically 1.5 times the value inferred from experiment."], "caution": "Some of these results are doubtful; see the notes after them.", "structure": {"cell": {"a": 9.816, "b": 5.656, "c": 7.786, "beta": 102.49}, "sites": [["Ca", "8f", 0.1499, 0.1365, 0.1496], ["Pt", "8f", 0.1303, 0.3658, 0.5031], ["Ga", "4e", 0, 0.6264, 0.25]], "relaxed_in": "r²SCAN", "starting_structure": "a calculated one from the Materials Project"}, "values": {"resistivity_300K_microohm_cm": 40, "principal_resistivity_300K_microohm_cm": [22, 64, 67], "directions_of_principal_resistivity": ["at 3° to c", "at 9° to a", "along b"], "resistivity_rise_300K_percent_per_K": 0.35, "resistivity_77K_microohm_cm": 7.3, "resistivity_of_8nm_wire_along_best_of_three_axes_300K_microohm_cm": 56, "current_weighted_mean_free_path_300K_nm": 14, "drude_lifetime_300K_fs": 19, "electronic_thermal_conductivity_by_wiedemann_franz_300K_W_per_m_K": 18, "plasma_energy_eV": 2.5, "principal_plasma_energy_eV": [1.9, 2.0, 3.3], "directions_of_principal_plasma_energy": ["along b", "at 16° to a", "at 3° to c"], "root_mean_square_fermi_speed_1e6_m_per_s": 0.38, "states_of_both_spins_at_fermi_level_per_eV_per_atom": 0.35, "electron_phonon_coupling_lambda": 0.31, "transport_electron_phonon_coupling": 0.29, "phonon_energy_below_which_half_of_the_transport_coupling_lies_meV": 13, "phonon_energy_below_which_half_of_the_resistivity_at_77K_lies_meV": 11}, "ground_state": {"method": "r²SCAN", "program": "dft", "energy_above_hull_meV_per_atom": 0, "magnetic_order": "none"}, "notes_on_the_results": {"notes": ["The density of states is averaged over much less than 0.1 eV, and a mean over that range differs from it.", "In μΩ cm, the resistivity is 1207 times the transport coupling, λ_tr, over the square of the plasma energy in eV, times 0.97 for how fully 300 K excites the phonons, and times 0.75 for the rest: the current favours the states that scatter least, and the bands change within kT of the Fermi level. The rise with temperature and the value at 77 K are by Ziman's formula, which at 77 K lay 10 to 80% above the full Boltzmann equation in our tests.", "The mean free path isn't scaled to the converged plasma energy, and its convergence with the mesh for the Fermi surface wasn't checked. With an eighth of the points on the mesh for the Fermi surface, the resistivity comes out within 1%, and the wire's differs by under 1%. The full mesh's density of states is within 3% of the converged one. The phonons' own mesh wasn't refined. The phonons were calculated directly at none of the wavevectors that would double the primitive cell, so an instability there could be missed."]}, "run_times": {"this_property": ["r²SCAN single point (10 atoms, 48 k-points): 7 s on 4 vCPUs (Intel Xeon).", "r²SCAN single point (10 atoms, 400 k-points): 19 s on 16 vCPUs (Intel Xeon).", "r²SCAN relaxation (10 atoms, 200 k-points, 4 steps): 11 s on 16 vCPUs (Intel Xeon).", "r²SCAN DFPT electron–phonon coupling with its ground state, Boltzmann resistivity and Eliashberg equations (10 atoms, 243 k-points, 9-point q-mesh, 4,608-point fine k- and q-mesh): 35 min on 60 vCPUs (Intel Xeon).", "Together these used 35 vCPU-hours."]}}